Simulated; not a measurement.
{"formula": "TlBa4SbO8", "space_group": "Cmmm", "property": "electric field gradients and quadrupole couplings", "method": {"name": "r²SCAN", "program": "dft", "known_error": "In our tests on 74 crystals, 83 quadrupole couplings of various elements lay typically 10% from the measured ones, and within 25% four times in five, though small ones can be far off."}, "notes": ["The gradients are for atoms at rest. Vzz is the tensor's principal value of largest size. A coupling is the size of eQVzz/h, for the isotope's tabulated quadrupole moment Q (Stone, IAEA, INDC(NDS)-0833, 2021). A site's number counts its element's sites in the structure's order.", "Spin–orbit coupling is left out, which can move the gradients at and beside Tl and Sb. In our tests it moved some heavy elements' by next to nothing, and Bi's in Bi₂Se₃ by over half.", "We haven't compared a gradient at Tl with measurement, so the known error doesn't cover it.", "The remaining notes are on the crystal's structure and ground state.", "The gap in r²SCAN is typically 20 to 30% too narrow, by our tests."], "values": {"sites": {"Tl": {"Vzz_1e21_V_per_m2": -36.3, "asymmetry": 0.02}, "Ba1": {"Vzz_1e21_V_per_m2": -7.01, "asymmetry": 0.26, "isotope": "137Ba", "quadrupole_coupling_size_MHz": 40.0, "highest_NQR_line_MHz": 20.2}, "Ba2": {"Vzz_1e21_V_per_m2": -6.34, "asymmetry": 0.36, "isotope": "137Ba", "quadrupole_coupling_size_MHz": 36.2, "highest_NQR_line_MHz": 18.5}, "Sb": {"Vzz_1e21_V_per_m2": -0.118, "asymmetry": 0.47, "Vzz_axis": "along a", "isotope": "121Sb", "quadrupole_coupling_size_MHz": 1.55, "highest_NQR_line_MHz": 0.448}, "O1": {"Vzz_1e21_V_per_m2": 8.6, "asymmetry": 0.02, "isotope": "17O", "quadrupole_coupling_size_MHz": 5.32, "highest_NQR_line_MHz": 1.6}, "O2": {"Vzz_1e21_V_per_m2": 6.78, "asymmetry": 0.01, "isotope": "17O", "quadrupole_coupling_size_MHz": 4.2, "highest_NQR_line_MHz": 1.26}, "O3": {"Vzz_1e21_V_per_m2": 9.54, "asymmetry": 0.11, "isotope": "17O", "quadrupole_coupling_size_MHz": 5.91, "highest_NQR_line_MHz": 1.77}}}, "structure": {"cell": {"a": 6.05, "b": 13.126, "c": 6.068}, "sites": [["Tl", "2a", 0, 0, 0], ["Ba", "4i", 0, 0.3567, 0], ["Ba", "4j", 0, 0.1448, 0.5], ["Sb", "2c", 0.5, 0, 0.5], ["O", "4i", 0, 0.1628, 0], ["O", "4j", 0, 0.3454, 0.5], ["O", "8o", 0.268, 0, 0.27]], "relaxed_in": "r²SCAN", "starting_structure": "a calculated one, made by putting other elements into a structure from the Materials Project or the Crystallography Open Database and relaxing it with the learned potential PET-OMat"}, "ground_state": {"method": "r²SCAN", "program": "dft", "energy_above_hull_meV_per_atom": 0, "magnetic_order": "none"}, "notes_on_the_results": {"notes": ["By Löwdin's projections, Sb's p orbital along the axis of Vzz holds 0.60 electrons, and the two across it 0.61 each on average. These counts move charge from anions to cations, so they compare only between sites with like neighbours, and to about 0.03 electron. In our tests an imbalance of under 0.2 electron followed the gradient poorly."]}, "run_times": {"this_property": ["r²SCAN single point with electric field gradients (14 atoms, 144 k-points): 22 s on 4 vCPUs (Intel Xeon).", "r²SCAN single point (14 atoms, 144 k-points): 29 s on 4 vCPUs (Intel Xeon).", "Together these used 3.4 vCPU-minutes."]}}